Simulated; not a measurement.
{"formula": "Y4NiGa3", "space_group": "Pmm2", "property": "orbital make-up of the electronic states", "method": {"name": "r²SCAN, with Löwdin's projections of the states", "program": "our DFT code", "known_error": "In our tests on 61 crystals, our DFT code and VASP agreed within 0.05 eV on a centre and 1 point on a share nine times in ten, but another choice of orbitals often changes a share by 10 to 60% of itself, and typically moves a centre by 0.1 eV, or by 0.3 for an early metal's d and 0.7 for a metal's p."}, "notes": ["Our DFT code projects the states on free atoms' orbitals, made orthogonal by Löwdin's method, and our own script averages over energy, so counts and shares are approximate.", "A shell's centre is the mean energy of the middle 80% of its filled states, over all its element's atoms, and its marks are the means around their 10% and 90% points. Its count includes its share of the bonds, so a formally empty shell has one too.", "Energies are from the Fermi level, and states are counted down to −12 eV, or −17 for Y 4d, Ga 4s and Ga 4p. A shell may have gaps between its marks, so its centre is a mean and needn't be a level. Weight in a distant band can pull a mark far out, and the centre too.", "Densities of states are of both spins, and are converged to about 5%, except beside narrow peaks and in dips. Those at the Fermi level are averaged over about 0.1 eV, so beside a steep edge they take in its tail.", "The rest of the states lies in shells that aren't named, such as most elements' outer s, or in no orbital, as between the atoms. Most metals' empty p shells aren't projected on, so their neighbours' counts and shares take in part of that weight.", "The d shell of Y is wide enough to take in part of the neighbours' states, so its weight in the filled states and at the Fermi level can be too high."], "caution": "The crystal's structure or ground state is in some doubt; see the notes after the results.", "structure": {"cell": {"a": 4.149, "b": 4.168, "c": 10.628}, "sites": [["Y", "1a", 0, 0, 0], ["Y", "1b", 0, 0.5, 0.2982], ["Y", "1c", 0.5, 0, 0.5245], ["Y", "1d", 0.5, 0.5, 0.7929], ["Ni", "1a", 0, 0, 0.7178], ["Ga", "1b", 0, 0.5, 0.588], ["Ga", "1c", 0.5, 0, 0.2283], ["Ga", "1d", 0.5, 0.5, 0.0796]], "relaxed_in": "r²SCAN", "starting_structure": "a calculated one from the Alexandria database"}, "values": {"filled_shells": {"Y 4d": {"electrons_per_atom": 2.0, "centre_eV": -1.62, "lower_mark_eV": -5.2, "upper_mark_eV": -0.2}, "Ni 3d": {"electrons_per_atom": 8.8, "centre_eV": -1.81, "lower_mark_eV": -2.4, "upper_mark_eV": -1.1}, "Ga 4s": {"electrons_per_atom": 1.1, "centre_eV": -6.34, "lower_mark_eV": -8.0, "upper_mark_eV": -3.2}, "Ga 4p": {"electrons_per_atom": 2.5, "centre_eV": -1.87, "lower_mark_eV": -4.9, "upper_mark_eV": -0.4}}, "states_at_the_fermi_level_per_eV_per_atom": 0.68, "mean_states_per_eV_per_atom_in_ranges_from_the_fermi_level": {"−1.5 to 0 eV": 0.85, "−0.3 to 0 eV": 0.86, "0 to 0.3 eV": 0.73, "0 to 1.5 eV": 0.72}, "shares_at_the_fermi_level_percent": {"Y 4d": 59, "Ga 4p": 23, "Ni 3d": 8, "Ga 4s": 1, "the rest": 9}, "states_at_the_fermi_level_per_eV_per_atom_of_its_element": {"Y 4d": 0.8, "Ni 3d": 0.46, "Ga 4s": 0.012, "Ga 4p": 0.41}}, "ground_state": {"method": "r²SCAN", "program": "our DFT code", "energy_above_hull_meV_per_atom": 47, "magnetic_order": "ferromagnetic"}, "notes_on_the_results": {"notes": ["Within 1.5 eV of the Fermi level the density of states, per eV and atom and averaged over about 0.1 eV, is highest (1.11) at the lower end of that range. Within 1.5 eV of the Fermi level it is lowest (0.53) at the upper end of that range.", "The remaining notes are on the crystal's structure and ground state.", "DFT often gives a metal weak moments that the real one lacks, so this one's may not be real."]}, "run_times": {"this_property": ["Our DFT code, r²SCAN single point with density of states (8 atoms, 324 k-points, 1,792-point k-mesh for the density of states, spin-polarised): 1.7 min on 16 vCPUs (AMD EPYC)."]}}